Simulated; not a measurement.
{"formula": "MgHgCd2Se4", "space_group": "I-42m", "property": "Pockels effect", "method": {"name": "r²SCAN perturbation theory for χ⁽²⁾, the Raman tensors and the Born charges, and r²SCAN+rVV10 finite displacements for the vibrations at Γ, in a clamped cell at 0 K and at low optical frequency", "program": "The DFT code, with our own scripts for combining those by Veithen, Gonze and Ghosez's formula", "known_error": "In our tests on three crystals whose gaps in r²SCAN are under 1.5 eV, CdSe's r was 0.9 times the measured one, GaAs's 1.4 times, and CuCl's had the wrong sign."}, "notes": ["r is in Voigt's notation, with x, y and z along a, b and c. Symmetry gives the entries that aren't listed, and all change sign in the inverted crystal.", "Each largest value is over all polarisations of the light and directions of the field. The field's sense, which isn't given, is the one that makes r positive, and its parts' signs follow that.", "A field E changes the refractive index n by −n³rE/2.", "The tests that give the known error had no compound of Hg.", "The values leave out spin–orbit coupling.", "The remaining notes are on the crystal's structure and ground state.", "Without spin–orbit coupling, a narrow gap in r²SCAN+rVV10 of a compound of Sb, Te, Hg or Tl can be too wide as well as too narrow.", "With spin–orbit coupling a gap in r²SCAN+rVV10 is usually too narrow, so it needn't be nearer the real one than the gap without."], "values": {"largest_r_pm_per_V": 7.24, "largest_n3r_pm_per_V": 119, "largest_n3r_over_the_permittivity_along_the_field_pm_per_V": 10.4, "of_the_largest_r": {"light_polarised": "at θ = 75° from z and φ = 45° from x", "field": "at θ = 21° from z and φ = 45° from x", "electrons_part_pm_per_V": 3.83, "ions_part_pm_per_V": 3.41, "clamped_permittivity_along_the_field": 11.6, "vibrations_that_give_most": [{"frequency_cm-1": 42, "part_pm_per_V": 3.02, "kinetic_energy": "57% on Hg and 29% on Se"}]}, "of_the_largest_n3r_over_the_permittivity": {"light_polarised": "at θ = 65° from z and φ = 45° from x", "field": "at θ = 40° from z and φ = 45° from x", "refractive_index": 2.547, "r_pm_per_V": 7.15, "electrons_part_pm_per_V": 4.08, "ions_part_pm_per_V": 3.07, "clamped_permittivity_along_the_field": 11.3, "vibrations_that_give_most": [{"frequency_cm-1": 42, "part_pm_per_V": 2.19, "kinetic_energy": "57% on Hg and 29% on Se"}]}, "r_pm_per_V": {"r63": -7.22, "r41": -5.29}, "electrons_parts_pm_per_V": {"r63": -3.65, "r41": -3.62}, "ions_parts_pm_per_V": {"r63": -3.57, "r41": -1.67}, "refractive_indices_for_light_polarised": {"across c": 2.545, "along c": 2.556}}, "structure": {"cell": {"a": 6.058, "c": 12.167}, "sites": [["Mg", "2a", 0, 0, 0], ["Hg", "2b", 0, 0, 0.5], ["Cd", "4d", 0, 0.5, 0.25], ["Se", "8i", 0.2424, 0.2424, 0.1233]], "relaxed_in": "r²SCAN+rVV10", "starting_structure": "a calculated one from the Alexandria database"}, "ground_state": {"method": "r²SCAN+rVV10", "program": "dft", "energy_above_hull_meV_per_atom": 18, "magnetic_order": "none"}, "notes_on_the_results": {"notes": ["The electrons' response keeps r²SCAN's own gap, which is about 1.2 eV on its k-mesh, though a mesh can miss the band edges. The cell is clamped, as above its acoustic resonances, so the part that a piezoelectric strain adds is left out.", "The product n³r is largest for about the same light and field as r."]}, "run_times": {"this_property": ["r²SCAN DFPT Raman tensors and χ⁽²⁾ with their ground state (8 atoms, 4×4×4 k-mesh, 8×8×8 k-mesh for the density and further k-points of its own for the field's response): 7.2 min on 16 vCPUs (AMD EPYC).", "r²SCAN+rVV10 finite-difference Γ-point phonons with their ground state (8 atoms, 5×5×5 k-mesh): 66 s on 16 vCPUs (AMD EPYC).", "r²SCAN DFPT permittivity and Born charges with their ground state (8 atoms, 5×5×5 k-mesh, 8×8×8 k-mesh for the density and further k-points of its own for the field's response): 44 s on 16 vCPUs (AMD EPYC).", "Together these used 2.4 vCPU-hours."]}}